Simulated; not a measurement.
{"formula": "Tl2PbGeCl6", "space_group": "C2/m", "property": "relaxed structure and formation energy", "method": {"name": "r²SCAN+rVV10", "program": "dft"}, "notes": ["A learned potential took the relaxation's first steps, and DFT finished it. No distortion of lower symmetry was looked for, except any that an order of spins or orbitals brings, so the crystal may be unstable against one.", "The values with spin–orbit coupling rest on a further run, with no atom moved. All the others leave it out. In our tests on four compounds of Pb, formation energies lay 0.12 eV per atom below measured enthalpies on average without the coupling, and 0.03 below with it.", "The hull is built from a list of measured and predicted phases of these elements, in the same method. Most of those were relaxed by a learned potential and then loosely by DFT, which in a few left the potential's cell as it was.", "Without spin–orbit coupling, which lowers free atoms of Tl, Pb, Bi and Po, the cohesive energy is too high.", "A label such as Cl1 counts that element's sites, in the structure's order.", "The formation energy is relative to hcp Tl, fcc Pb, diamond Ge and Cl₂ molecules.", "Our list of phases has no other structure of this formula, so none was compared.", "Without spin–orbit coupling, the gap in r²SCAN+rVV10 of a halide of Tl or Pb is typically about 10% too narrow.", "With spin–orbit coupling a gap in r²SCAN+rVV10 is usually too narrow, so it needn't be nearer the real one than the gap without."], "structure": {"cell": {"a": 12.688, "b": 7.413, "c": 7.671, "beta": 124.59}, "sites": [["Tl", "4i", 0.2421, 0, 0.7215], ["Pb", "2a", 0, 0, 0], ["Ge", "2d", 0, 0.5, 0.5], ["Cl", "4i", 0.264, 0, 0.1597], ["Cl", "8j", 0.0604, 0.2551, 0.322]], "relaxed_in": "r²SCAN+rVV10", "before_relaxation": {"source": "a calculated one from the Alexandria database", "space_group": "C2/m", "cell": {"a": 13.003, "b": 7.683, "c": 7.684, "beta": 124.82}, "sites": [["Tl", "4i", 0.2464, 0, 0.7199], ["Pb", "2a", 0, 0, 0], ["Ge", "2d", 0, 0.5, 0.5], ["Cl", "4i", 0.2624, 0, 0.1589], ["Cl", "8j", 0.0584, 0.2569, 0.3198]]}}, "values": {"formation_energy_eV_per_atom": -1.173, "energy_above_hull_meV_per_atom": 65, "cohesive_energy_eV_per_atom": 3.15, "band_gap_eV": 2.18, "gap_is_direct": true, "least_direct_gap_eV": 2.18, "density_g_per_cm3": 5.04, "volume_Å3_per_atom": 29.7, "magnetic_order": "none", "formation_energy_with_spin_orbit_eV_per_atom": -1.105, "band_gap_with_spin_orbit_eV": 1.51, "least_direct_gap_with_spin_orbit_eV": 1.51, "dimensions_of_bonding": 3, "is_polar": false, "nearest_neighbours_Å": {"Ge–Cl": 2.63, "Pb–Cl": 2.84, "Tl–Cl": 3.2}, "neighbours": {"Tl": "7 Cl (5 at 3.20 to 3.26 and 2 at 3.83 Å) [2 more Cl at 4.12 Å]", "Pb": "6 Cl (2 at 2.84 and 4 at 2.85 Å) [PbCl₆ octahedron, angles 83 to 97°]", "Ge": "6 Cl at 2.63 Å [GeCl₆ octahedron]", "Cl1": "1 Ge at 2.63 Å, 1 Pb at 2.84 Å (Ge–Cl–Pb 146°) and 3 Tl (1 at 3.21 and 2 at 3.83 Å)", "Cl2": "1 Ge at 2.63 Å, 1 Pb at 2.85 Å (Ge–Cl–Pb 153°) and 2 Tl at 3.20 and 3.26 Å"}, "lowest_mixture_of_other_formulas": [{"formula": "TlGeCl3", "space_group": "P2_1/m", "share_of_atoms": 0.5, "formation_energy_eV_per_atom": -1.101, "structure_is_from": "Alexandria"}, {"formula": "TlPb2Cl5", "space_group": "P2_1/c", "share_of_atoms": 0.4, "formation_energy_eV_per_atom": -1.416, "structure_is_from": "the Materials Project"}, {"formula": "TlCl", "space_group": "Pm-3m", "share_of_atoms": 0.1, "formation_energy_eV_per_atom": -1.214, "structure_is_from": "the Materials Project"}], "energy_above_that_mixture_meV_per_atom": 65}, "notes_on_the_results": {"notes": ["Through its 7 Cl, Tl shares edges with 4 Tl, 3 Pb and 3 Ge, and corners with 2 Tl, 1 Pb and 1 Ge. Through its 6 Cl, Pb shares edges with 6 Tl, and corners with 2 Tl and 6 Ge. Through its 6 Cl, Ge shares edges with 6 Tl, and corners with 2 Tl and 6 Pb.", "No moments survive from a start with parallel spins.", "The band gap is direct, at Γ."], "on_the_method": {"known_error": "On compounds with a large volume per atom in our tests, it missed measured formation enthalpies by 0.06 eV per atom and volumes by 1.7% on average. Its competing phases and elements may have used any of our builds. Put on one zero, their energies agreed within 0.13 meV per atom in nine of ten, but about one magnetic run in fifty ended in another state."}}, "run_times": {"relaxation_and_ground_state": ["The learned potential PET-MAD, first guess at the structure, which DFT may not use (10 atoms): 10 s on 4 vCPUs (AMD EPYC).", "r²SCAN+rVV10 single point, 2 runs (10 atoms): 11 s (3×3×3 k-mesh, spin-polarised) and 13 s (24 k-points) on 4 vCPUs (Intel Xeon).", "r²SCAN+rVV10 relaxation (10 atoms, 3×3×3 k-mesh, 7 steps): 34 s on 4 vCPUs (Intel Xeon).", "r²SCAN+rVV10 relaxation (10 atoms, 5×5×5 k-mesh, 2 steps): 9 s on 16 vCPUs (Intel Xeon).", "r²SCAN+rVV10 single point with band energies (10 atoms, 3×3×3 k-mesh, bands at 77 k-points): 12 s on 16 vCPUs (Intel Xeon).", "r²SCAN+rVV10 single point with band energies (10 atoms, 3×3×3 k-mesh, bands at 5 k-points): 7 s on 4 vCPUs (Intel Xeon).", "r²SCAN+rVV10+SOC single point with band energies, 2 runs (10 atoms, 24 k-points): 11 s (bands at 11 k-points) and 16 s (with a search for the band edges over many further k-points) on 16 vCPUs.", "Together these used 18 vCPU-minutes."]}}